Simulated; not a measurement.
{"formula": "Ba2MnPt4Ga3", "space_group": "P-4m2", "property": "plasma frequency and Fermi velocity", "method": {"name": "r²SCAN", "program": "The DFT code and BoltzTraP2 26.3.1", "known_error": "In our tests on 28 metals, its plasma frequencies missed the measured ones by 13% in the median and were mostly too high, most of all in the magnets Fe and FeSn, at 1.7 and 2.6 times the measured."}, "notes": ["BoltzTraP2 interpolated the bands from 354 irreducible k-points. The sums over the Fermi surface are at 300 K, without spin–orbit coupling. The plasma frequency is Drude's, unscreened. All electrons are taken to have one mean free path λ, which isn't calculated. Correlations that make electrons heavier are left out.", "These are the figures of the magnetic order that is given, and can change much with that order.", "The remaining notes are on the crystal's structure and ground state.", "r²SCAN can give a metal moments that are too large, or that the real one lacks, and can choose the wrong order."], "structure": {"cell": {"a": 4.484, "c": 10.508}, "sites": [["Ba", "2g", 0, 0.5, 0.2548], ["Mn", "1a", 0, 0, 0], ["Pt", "1c", 0.5, 0.5, 0.5], ["Pt", "1d", 0, 0, 0.5], ["Pt", "2g", 0, 0.5, 0.8709], ["Ga", "1b", 0.5, 0.5, 0], ["Ga", "2g", 0, 0.5, 0.6171]], "relaxed_in": "r²SCAN", "starting_structure": "a calculated one from the Alexandria database"}, "values": {"plasma_frequency_eV": 3.68, "rms_fermi_velocity_1e5_m_per_s": 5.15, "resistivity_times_mean_free_path_1e-16_ohm_m2": 20.0, "lowest_plasma_frequency_eV": 3.01, "highest_plasma_frequency_eV": 3.97, "resistivity_times_mean_free_path_along_best_axis_1e-16_ohm_m2": 17.5, "resistivity_times_mean_free_path_along_worst_axis_1e-16_ohm_m2": 27.6}, "ground_state": {"method": "r²SCAN", "program": "dft", "energy_above_hull_meV_per_atom": 68, "magnetic_order": "antiferromagnetic"}, "notes_on_the_results": {"notes": ["The plasma frequency is 3.97 eV in the ab plane and 3.01 along c, with a root mean square of 3.68. On their own k-mesh, these sums have 0.41 states per eV and atom at the Fermi level.", "The resistivity times λ is 17.5 × 10⁻¹⁶ Ω m² in the ab plane and 27.6 along c, with a harmonic mean of 20.0."]}, "run_times": {"this_property": ["r²SCAN single point with band energies, 7 runs (20 atoms, 216 k-points, spin-polarised): from 55 s (bands at 30 k-points) to 5.2 min (bands at 320 k-points) on 16 vCPUs (AMD EPYC), summing to 23 min.", "BoltzTraP2, band interpolation and Boltzmann transport, 4 runs (20 atoms, 20 bands): from 8 s (30 irreducible k-points) to 11 s (354 irreducible k-points) on 4 vCPUs (AMD EPYC), summing to 35 s.", "Together these used 6.2 vCPU-hours."]}}